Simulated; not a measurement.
{"formula": "NaTbO2", "space_group": "I4_1/amd", "property": "Seebeck coefficient against doping and temperature", "of": {"carriers": "electrons"}, "method": {"name": "Boltzmann equation at a constant relaxation time, on r²SCAN's bands with spin–orbit coupling", "program": "VASP 6.6.1 and BoltzTraP2 26.3.1", "known_error": "In our only tests with gaps over 1 eV in r²SCAN, on three oxides and TiCoSb, whose gaps reach 2.2 eV, it fell short of all 14 measured coefficients, typically by a third."}, "notes": ["The bands are VASP's, with its own PAW files, since our DFT code can't give spin–orbit coupling with the PAW files that we made to hold 4f in the core. So their gap without the coupling can differ from the ground state's.", "BoltzTraP2 interpolated the bands from 393 k-points that symmetry leaves distinct, and misses further points near the edges by about 1 meV.", "Each mass is that of one parabolic band with as many electrons and the same conductivity or Seebeck coefficient.", "The values without an axis are for grains of all orientations side by side.", "While one sign of carrier conducts, the coefficient depends on how the relaxation time changes with energy, and not on its length. The second set of values has scattering in proportion to the density of states, which in doped crystals missed measurements by more, nearly always falling short, and sometimes had the wrong sign.", "Doping only moves the Fermi level in the static crystal's bands, which is crude at 10²¹ per cm³. Phonon drag and polarons are left out, and whether the crystal can be so doped or so heated isn't calculated.", "The remaining notes are on the crystal's structure and ground state.", "Tb is calculated as trivalent, with its 4f electrons held in the core, so their moment and levels are left out. Its PAW file is pslibrary's, regenerated with an added f projector that was set by agreement with VASP.", "Tb's filled 4f level can really lie above the anions' bands, and narrow the gap greatly.", "The gap in r²SCAN is usually too narrow, unless a real 4f level lies inside it."], "caution": "The crystal's structure or ground state is in some doubt; see the notes after the results.", "values": {"net_doping_per_cm3": [1e+18, 1e+19, 1e+20, 1e+21], "seebeck_coefficient_microvolt_per_K": {"300 K": [-400, -218, -100, -27], "600 K": [-532, -339, -171, -55], "900 K": [-603, -407, -222, -85]}, "seebeck_coefficient_with_scattering_by_density_of_states_microvolt_per_K": {"300 K": [-320, -135, -45, -12], "600 K": [-431, -240, -97, -17], "900 K": [-507, -312, -144, -26]}, "seebeck_coefficient_by_axis_microvolt_per_K": {"a": {"300 K": [-409, -228, -104, -27], "600 K": [-542, -348, -175, -56], "900 K": [-610, -413, -227, -87]}, "c": {"300 K": [-385, -200, -89, -26], "600 K": [-512, -320, -160, -51], "900 K": [-588, -392, -212, -79]}}, "conductivity_over_relaxation_time_1e18_per_ohm_m_s": {"300 K": [0.066, 0.64, 5.5, 46], "600 K": [0.058, 0.57, 5.4, 45], "900 K": [0.053, 0.53, 5.1, 43]}, "conductivity_over_relaxation_time_by_axis_1e18_per_ohm_m_s": {"a": {"300 K": [0.061, 0.61, 5.8, 51], "600 K": [0.059, 0.58, 5.7, 50], "900 K": [0.056, 0.56, 5.5, 47]}, "c": {"300 K": [0.075, 0.7, 4.9, 37], "600 K": [0.056, 0.55, 4.7, 35], "900 K": [0.048, 0.47, 4.4, 33]}}, "fermi_level_above_the_conduction_band_bottom_eV": {"300 K": [-0.05, 0.02, 0.13, 0.44], "600 K": [-0.17, -0.05, 0.1, 0.42], "900 K": [-0.32, -0.14, 0.06, 0.4]}, "conductivity_mass_in_electron_masses": {"300 K": [0.43, 0.44, 0.51, 0.61], "600 K": [0.49, 0.49, 0.53, 0.63], "900 K": [0.53, 0.53, 0.55, 0.66]}, "seebeck_mass_in_electron_masses": {"300 K": [0.48, 0.52, 0.77, 0.9], "600 K": [0.68, 0.69, 0.8, 0.93], "900 K": [0.78, 0.79, 0.84, 0.99]}, "highest_power_factor_over_relaxation_time_1e10_W_per_m_K2_s": {"300 K": 5.6, "600 K": 17, "900 K": 32}, "doping_at_that_power_factor_per_cm3": {"300 K": 1e+20, "600 K": 2e+20, "900 K": 4e+20}, "seebeck_coefficient_at_that_power_factor_microvolt_per_K": {"300 K": -86, "600 K": -120, "900 K": -125}, "with_a_coefficient_of_at_least_100_microvolt_per_K": {"highest_power_factor_over_relaxation_time_1e10_W_per_m_K2_s": {"300 K": 5.5}, "doping_at_that_power_factor_per_cm3": {"300 K": 1e+20}, "seebeck_coefficient_at_that_power_factor_microvolt_per_K": {"300 K": -101}}, "gap_of_these_bands_eV": 4.71}, "structure": {"origin_choice": 2, "cell": {"a": 4.612, "c": 10.349}, "sites": [["Na", "4a", 0, 0.75, 0.125], ["Tb", "4b", 0, 0.25, 0.375], ["O", "8e", 0, 0.25, 0.1529]], "relaxed_in": "r²SCAN", "starting_structure": "a calculated one from the Materials Project"}, "ground_state": {"method": "r²SCAN", "program": "our DFT code", "energy_above_hull_meV_per_atom": 0, "magnetic_order_without_4f_moments": "none"}, "notes_on_the_results": {"notes": ["The bands have a gap of 4.71 eV, against a gap of 4.77 eV without spin–orbit coupling. The 4f electrons of Tb are held in the core. That leaves out their moments, which would scatter the carriers, and their levels, which may lie in the gap and trap them.", "Within 0.3 eV of their bottom, the conduction bands have minima at Γ (one valley) and at Γ (one valley, 0.08 eV higher).", "The highest power factor is sought among the dopings of 10¹⁷ to 10²¹ per cm³ that give the coefficient the carriers' own sign, and leave the Fermi level within 0.5 eV of the gap. At 300 K its coefficient is under 100 μV/K in size, so the carriers' own conduction of heat would leave a poor thermoelectric.", "The remaining notes are on the crystal's structure and ground state.", "Only estimates put some other structures of this formula higher, so one may still be lower. They rest on stored DFT results in VASP's r²SCAN, shifted by a fit to the scale of our DFT code's r²SCAN. Only the shift depends on structures that a learned potential relaxed."]}, "run_times": {"this_property": ["VASP, r²SCAN single point, 2 runs (8 atoms): 50 s (75 k-points, light settings) and 1.8 min (200 k-points) on 4 vCPUs (AMD EPYC).", "VASP, r²SCAN single point with band energies (8 atoms, 75 k-points, bands at 71 k-points): 3.5 min on 4 vCPUs (AMD EPYC).", "VASP, r²SCAN+SOC single point with band energies, 3 runs (8 atoms, 75 k-points): from 7.0 min (bands at 48 k-points) to 17 min (bands at 250 k-points) on 16 vCPUs, summing to 34 min.", "BoltzTraP2, band interpolation and Boltzmann transport (8 atoms, 12 bands, 393 irreducible k-points): 12 s on 4 vCPUs (Intel Xeon).", "BoltzTraP2, band interpolation and search for valleys (8 atoms, 12 bands, 393 irreducible k-points): 4 s on 4 vCPUs (AMD EPYC).", "Together these used 9.6 vCPU-hours."]}}